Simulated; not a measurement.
{"formula": "GaAl3P4", "space_group": "P-43m", "property": "a dopant's or impurity's charge states, levels and formation energy", "of": {"defect": "interstitial Zn"}, "series": ["Guests between the atoms in GaAl3P4 (P-43m)", "Zn between the atoms in different crystals"], "results": {"r²SCAN": {"method": {"name": "r²SCAN supercell at one k-point, searched from several starting structures in PBEsol, corrected for its size, and set against HSE06's band edges, with the energies of the states that are stable or nearly so from a larger supercell of 96 atoms", "program": "VASP 6.6.1 for the supercells and the alignment of the band edges, and our DFT code for the host's permittivities, gap in HSE06 and competing phases, with our own scripts for the search, the relaxations and the size correction", "known_error": "As it's run here, against 10 measured levels of interstitials (all in Si or Ge), this method was 0.08 eV off on average, or 7% of the gap (18% at worst), where guessing mid-gap is 27% off. Any that it didn't find in the gap (2) count as at its edge. That passed our mark. The tests of the method as it's run here weren't blind: the calculation, and our rules for which values count, were refined after results on those cases had been seen, though nothing was fitted to them. Formation energies were checked only for 8 interstitial 3d metals in Si, and were 0.43 eV (16%) from measured ones on average, and mostly too low.", "formation_energies": "They are VASP's, all lowered by 0.02 eV, which is our DFT code's difference from it on single points at a charge of +2, each with its own elements. That is because VASP's PAW files here are lighter."}, "values": {"host_band_gap_in_HSE06_eV": 2.31, "stable_charges": [2, 0], "further_charges_may_be_stable": true, "transition_levels": [{"charges": "+2/0", "above_valence_band_eV": 1.41, "below_conduction_band_eV": 0.9}], "formation_energy_with_fermi_level_at_valence_band_top_eV": {"+2": -0.25, "+1": 1.21, "0": 2.57}, "formation_energy_with_fermi_level_in_mid_gap_eV": 2.05, "growth_for_these_energies": {"favours_the_defect": "most", "chemical_potentials_from_elements_at_0_K_eV": {"Zn": 0.0}, "in_equilibrium_with": ["elemental Zn"]}, "capture_of_a_carrier": {"charge_before": 0, "captures": "hole", "zero_phonon_line_eV": 1.36, "relaxation_energy_eV": 0.61, "mean_phonon_energy_meV": null, "huang_rhys_factor": null, "classical_barrier_to_nonradiative_capture_eV": null, "emission_peak_if_radiative_eV": 0.75, "emission_width_at_300_K_eV": null}}, "bader_charges": {"method": "Bader's partition of r²SCAN's density in our DFT code, on VASP's structures and spins, in units of e. They are usually much smaller than formal charges.", "by_the_cell's_charge": {"+2": {"guest": 0.64, "nearest_neighbours": [{"element": "Al", "count": 6, "mean_charge": 2.21, "in_the_perfect_crystal": 2.21}, {"element": "P", "count": 4, "mean_charge": -1.83, "in_the_perfect_crystal": -1.89}]}, "0": {"guest": 0.6, "nearest_neighbours": [{"element": "Ga", "count": 1, "mean_charge": 0.2, "in_the_perfect_crystal": 0.93}, {"element": "P", "count": 4, "mean_charge": -1.88, "in_the_perfect_crystal": -1.89}]}}}, "second_code": {"method": "Our DFT code repeated the stable states in r²SCAN as single points on VASP's structures and spins, with its own PAW files and its own energies of the elements. It then searched each for a lower electronic state, with the spin free and the atoms held. The structures, the band edges, any change in a larger supercell and any hydrogen-like estimate are taken from the first calculation, so those aren't checked.", "levels_above_valence_band": {"(+2/0)": {"VASP_eV": 1.41, "dft_eV": 1.42, "difference_as_percent_of_the_gap": 0.4}}, "formation_energy_from_the_elements_in_mid_gap": {"VASP_eV": 2.07, "dft_eV": 2.05, "difference_as_percent": -1.0}, "search_by_charge": {"+2": "It found no state more than 0.05 eV lower.", "0": "It found no state more than 0.05 eV lower."}}, "g0w0": {"method": "Our DFT code ran G₀W₀ from r²SCAN, without spin–orbit coupling, on the host's own cell, with a k-mesh of 3×3×3, and on the defect's closed shells, with the supercell's 48 sites and one k-point. A closed shell's quasiparticle gives the level with the atoms held, and our own code corrects that for the cell's size, taking its charge as a point. VASP's energy of the relaxation that follows is added where an electron leaves, and subtracted where one arrives. A level that takes several electrons at once is the mean of its steps. These levels weren't converged in the cell's size or checked against measurements, and a d or f level can depend strongly on the functional from which G₀W₀ starts.", "host's_gap_eV": 2.62, "levels": {"(+2/0)": {"r²SCAN's_level_as_percent_of_HSE06's_gap": 61, "G₀W₀'s_level_above_its_valence_band_eV": 1.54, "as_percent_of_its_gap": 59, "steps": [{"from_charge": 2, "to_charge": 1, "G₀W₀'s_level_with_the_atoms_held_eV": 1.74, "r²SCAN's_relaxation_energy_eV": 0.07, "change_in_a_larger_supercell_eV": -0.04}, {"from_charge": 0, "to_charge": 1, "G₀W₀'s_level_with_the_atoms_held_eV": 0.87, "r²SCAN's_relaxation_energy_eV": 0.61, "change_in_a_larger_supercell_eV": -0.04, "doubt": "The guest has a host atom's site at a charge of 0 but not at +1, so this relaxation energy includes that rearrangement."}]}}}}, "HSE06": {"method": {"name": "HSE06 supercell at one k-point, with the atoms relaxed from where r²SCAN left them after a search in PBEsol, and corrected for its size, with r²SCAN's changes of energy in a larger supercell of 96 atoms", "program": "Our DFT code, after the semilocal runs in VASP 6.6.1, with our own scripts for the search, the relaxations and the size correction", "known_error": "As it's run here, against 9 measured levels of interstitials (all in Si or Ge), this method was 0.13 eV off on average, or 12% of the gap (28% at worst), where guessing mid-gap is 26% off. Any that it didn't find in the gap (2) count as at its edge. That missed our pass mark, since it lacked over a fifth of the levels. It gave no value for 1 more. The tests of the method as it's run here weren't blind: the calculation, and our rules for which values count, were refined after results on those cases had been seen, though nothing was fitted to them."}, "values": {"host_band_gap_eV": 2.31, "stable_charges": [2, 0], "further_charges_may_be_stable": true, "transition_levels": [{"charges": "+2/0", "above_valence_band_eV": 1.42, "below_conduction_band_eV": 0.89}]}}, "DD-RSH-CAM": {"method": {"name": "DD-RSH-CAM supercell at one k-point, with the atoms relaxed from where r²SCAN left them after a search in PBEsol, and corrected for its size, with r²SCAN's changes of energy in a larger supercell of 96 atoms", "program": "Our DFT code, after the semilocal runs in VASP 6.6.1, with our own scripts for the search, the relaxations and the size correction", "known_error": "As it's run here, against 9 measured levels of interstitials (all in Si or Ge), this method was 0.23 eV off on average, or 20% of the gap (54% at worst), and mostly too high, where guessing mid-gap is 26% off. Any that it didn't find in the gap (2) count as at its edge. That missed our pass mark, since it lacked over a fifth of the levels. It gave no value for 1 more. The tests of the method as it's run here weren't blind: the calculation, and our rules for which values count, were refined after results on those cases had been seen, though nothing was fitted to them."}, "values": {"host_band_gap_eV": 2.46, "stable_charges": [2, 0], "further_charges_may_be_stable": true, "transition_levels": [{"charges": "+2/0", "above_valence_band_eV": 1.57, "below_conduction_band_eV": 0.89}]}}}, "agreement": "The functionals r²SCAN, HSE06 and DD-RSH-CAM agree that this defect can turn positive (a donor level), and that it is stable at a charge of +2 and 0. A level counts here however deep it is, and needn't dope the crystal. Further charges may be stable in each. The one level that can be compared is (+2/0): r²SCAN, HSE06 and DD-RSH-CAM put it 61%, 61% and 64% of the way up their gaps, and differ by 3% of the gap. These results aren't independent: the hybrids start from r²SCAN's structures and spins, or from each other's, and try no other charge, and r²SCAN takes HSE06's band edges.", "formation_energy_from_the_elements_in_mid_gap": {"about": "The guest comes from its element at 0 K, and any atom that it replaces returns to its own, so no compound limits their chemical potentials. The Fermi level is in the middle of HSE06's gap, and each method has its own lowest charge there. The elements have r²SCAN's structures and magnetic orders in each method, but for weak moments and moves worth under 0.05 eV, and any change that r²SCAN found in a larger supercell is added in each. Unless it's noted otherwise, the r²SCAN and rev-vdW-DF2 values are VASP's, shifted by our DFT code's difference from it on single points in r²SCAN. The HSE06 value comes from the same code and supercells as its levels, with no dispersion forces. The rev-vdW-DF2 value comes from single points in VASP on r²SCAN's structures and spins, at each charge within 0.5 eV of the lowest in r²SCAN. HSE06's and rev-vdW-DF2's formation energies haven't been checked against measurements.", "r²SCAN": {"program": "VASP, shifted towards our DFT code", "charge": 2, "energy_eV": 2.05}, "HSE06": {"program": "our DFT code", "charge": 2, "energy_eV": 2.06, "by_charge_with_fermi_level_at_valence_band_top_eV": {"+2": -0.24, "0": 2.59}}, "rev-vdW-DF2": {"program": "VASP, shifted towards our DFT code", "charge": 2, "energy_eV": 2.16}, "agreement": {"on_the_sign": "they agree", "spread_eV": 0.11, "spread_as_percent_of_the_mean_size": 5}}, "explaining_quantities": {"about": "These are for the first supercell, and the charges that came out stable, except those whose energy is only an estimate. Each functional relaxes from the last one's structure, and stops once it's predicted to gain under 8 meV more (16 in r²SCAN, after its first step), so distances may be a few hundredths of an Å off its own minimum, or still the last one's. One k-point can split bonds that should be equal, by as much as 6% for a soft centre in a narrow gap, and so a splitting of that size doesn't show a real distortion. A guest's move off its site may be false too. Orbitals are Kohn–Sham ones at the supercell's one k-point, which misses the band edges, and count from that functional's own valence-band top with no correction for the cell's charge, so they aren't transition levels. The nearest atoms needn't all be bonded.", "host_band_edges_on_r²SCAN's_structure_with_the_mean_potentials_aligned": {"r²SCAN": {"valence_band_top_eV": 0.0, "conduction_band_bottom_eV": 1.94}, "HSE06": {"valence_band_top_eV": -0.29, "conduction_band_bottom_eV": 2.02}}, "host_static_permittivity_in_r²SCAN_principal_values": [10.0, 10.0, 10.0], "r²SCAN": {"moments_and_shares": "within VASP's atomic spheres", "by_charge": {"+2": {"no_atom_moved_in_this_functional": true, "nearest_atoms_Å": {"P": [2.39, 2.39, 2.41, 2.41], "Al": [2.81, 2.83, 2.83, 2.84, 2.84, 2.84]}, "largest_move_of_a_host_atom_Å": 0.13, "the_cell's_moment_μB": 0, "highest_filled_orbital": {"eV": -0.59, "percent_on_the_guest": 1}, "lowest_empty_orbital": {"eV": 1.64, "percent_on_the_guest": 26}}, "0": {"nearest_atoms_Å": {"P": [2.23, 2.52, 2.53, 2.56], "Ga": [2.44]}, "largest_move_of_a_host_atom_Å": 2.04, "the_cell's_moment_μB": 0, "highest_filled_orbital": {"eV": 0.72, "percent_on_the_guest": 3}, "lowest_empty_orbital": {"eV": 2.3, "percent_on_the_guest": 3}}}}, "HSE06": {"moments_and_shares": "Hirshfeld's and Voronoi's, in our DFT code", "by_charge": {"+2": {"nearest_atoms_Å": {"P": [2.39, 2.39, 2.4, 2.4], "Al": [2.82, 2.84, 2.84, 2.84, 2.84, 2.85]}, "largest_move_of_a_host_atom_Å": 0.13, "the_cell's_moment_μB": 0, "highest_filled_orbital": {"eV": -0.63, "percent_on_the_guest": 1}, "lowest_empty_orbital": {"eV": 2.13, "percent_on_the_guest": 14}}, "0": {"nearest_atoms_Å": {"P": [2.25, 2.54, 2.55, 2.57], "Ga": [2.45]}, "largest_move_of_a_host_atom_Å": 2.02, "the_cell's_moment_μB": 0, "highest_filled_orbital": {"eV": 0.84, "percent_on_the_guest": 3}, "lowest_empty_orbital": {"eV": 2.7, "percent_on_the_guest": 2}}}}, "DD-RSH-CAM": {"moments_and_shares": "Hirshfeld's and Voronoi's, in our DFT code", "by_charge": {"+2": {"nearest_atoms_Å": {"P": [2.4, 2.4, 2.41, 2.41], "Al": [2.82, 2.84, 2.84, 2.84, 2.84, 2.85]}, "largest_move_of_a_host_atom_Å": 0.13, "the_cell's_moment_μB": 0, "highest_filled_orbital": {"eV": -0.63, "percent_on_the_guest": 0}, "lowest_empty_orbital": {"eV": 2.38, "percent_on_the_guest": 13}}, "0": {"nearest_atoms_Å": {"P": [2.26, 2.56, 2.56, 2.59], "Ga": [2.47]}, "largest_move_of_a_host_atom_Å": 2.02, "the_cell's_moment_μB": 0, "highest_filled_orbital": {"eV": 0.91, "percent_on_the_guest": 2}, "lowest_empty_orbital": {"eV": 2.88, "percent_on_the_guest": 2}}}}}, "structure": {"host": {"relaxed_in": "r²SCAN", "relaxed_by": "our DFT code", "cell": {"a": 5.473}, "sites": [["Ga", "1a", 0, 0, 0], ["Al", "3c", 0, 0.5, 0.5], ["P", "4e", 0.2502, 0.2502, 0.2502]], "starting_structure": "an ordered model of a disordered alloy, made by putting other elements into a structure from the Materials Project or the Crystallography Open Database and relaxing it with the learned potential PET-OMat"}, "defect_in_r²SCAN": {"supercell_vectors_Å": [[-5.473, -5.473, 5.473], [-5.473, 5.473, 5.473], [-5.473, 0.0, -10.945]], "the_16_nearest_atoms_from_the_guest_by_charge_Å": {"+2": [["P", 1.39, -1.37, 1.38], ["P", -1.39, -1.37, -1.39], ["P", -1.39, 1.4, 1.38], ["P", 1.39, 1.4, -1.38], ["Al", 0.0, -2.81, 0.0], ["Al", 0.0, 0.02, 2.83], ["Al", 0.0, 0.02, -2.83], ["Al", -2.84, 0.02, -0.01], ["Al", 2.84, 0.02, 0.0], ["Al", 0.0, 2.84, 0.0], ["P", -1.37, -4.12, 1.38], ["P", 1.39, 1.4, 4.11], ["P", 1.38, -4.12, -1.38], ["P", -1.37, -1.37, 4.13], ["P", -1.38, 1.4, -4.12], ["P", -4.14, -1.37, 1.37]], "0": [["P", 1.27, -1.28, -1.32], ["Ga", -1.44, 1.42, 1.36], ["P", 1.15, 1.6, 1.58], ["P", -1.61, -1.17, 1.56], ["P", -1.61, 1.6, -1.19], ["Al", 2.53, -2.53, 0.2], ["Al", 2.52, 0.26, -2.57], ["Al", -0.25, -2.53, -2.59], ["Al", 2.49, 0.23, 2.95], ["Al", -0.24, -2.5, 2.95], ["Al", 2.49, 2.98, 0.22], ["Al", -2.99, -2.5, 0.19], ["Al", -0.26, 2.97, -2.53], ["Al", -2.99, 0.23, -2.53], ["Al", -0.21, 3.03, 3.0], ["Al", -3.04, 0.2, 3.0]]}}}, "notes": {"on all the methods": ["Charges from +2 to 0 were calculated, in a supercell of 48 atoms whose images lie 9.5 Å apart. There, at one mean-value k-point, away from Γ, VASP relaxed 93 defect structures with PBEsol, and then, with r²SCAN, the best at each charge that the defect held. A relaxation stops, often at its first step in the second functional, once it is predicted to gain under 4 meV more in the first or 8 meV in the second (16 after its first step), and that gain is counted. One that runs out of steps may have up to 50 meV left. The size correction (after Kumagai and Oba) uses a static permittivity of 10.0. Of the structures in PBEsol, 72 began from random places, at charges of +2, +1 and 0. An earlier best structure at each such charge was also relaxed further in PBEsol, towards a tolerance of 0.2 meV. Where PBEsol left other forms near the best there, the lowest few were relaxed in r²SCAN too. Last, two in PBEsol began from the best structure of a nearby charge. That stage, with its finds carried to nearby charges, lowered the first supercell's own state by 0.49 eV at 0.", "No run was made at a negative charge, since the search stops where PBEsol shows no level of the defect's own for more electrons, so such a state isn't ruled out.", "Only its likeliest places and some random ones were calculated, so a lower one may have been missed.", "A guest that takes a host atom's site, and leaves that atom between the others, can count as this defect too, but the search often misses such forms. The values aren't compared with those of the two as separate defects, which may cost less.", "At a charge of 0 it has in effect taken one Ga's site in the first supercell, so the atom without a site is the host's.", "Only the nearest neighbours are listed, so longer bonds may be left out.", "Every value leaves out spin–orbit coupling, which in r²SCAN narrows the host's gap by 0.02 eV (1%).", "The host was relaxed with its symmetry kept. On a coarser k-mesh that both codes took, VASP's gap with the supercell's PAW files differs from our DFT code's in HSE06 by +0.003 eV (+0.1%), and in DD-RSH-CAM by +0.009 eV (+0.4%).", "DD-RSH-CAM's share of exact exchange comes from the electronic permittivity in r²SCAN, and wasn't made self-consistent. Fitted to the screening in the random-phase approximation on r²SCAN's bands, its inverse range is 1.24 Å⁻¹.", "The search can still miss a lower structure. In 91 settled defects of a random sample, twelve further random starting structures at each charge that they held lowered the least energy at some Fermi level by over 0.1 eV in 11, in r²SCAN's first supercell. The median of those falls was 0.4 eV (17% of the gap), and the largest 1.9 eV. Counting unstable charges too, 27 of 424 states fell by over 0.1 eV. This record's search had one more round than was tested there, and how often that still misses a structure wasn't measured.", "At a charge of 0, the search's last stage replaced its earlier state, for a gain of under 0.5 eV. That earlier state could still be the lower in a larger supercell or a hybrid.", "To scale any error here, 0.1 eV is 4.3% of this crystal's gap in HSE06. The tests and other runs of ours that the methods' notes cite mostly used earlier builds of the programs."], "on r²SCAN": ["Aligned by the mean electrostatic potential, HSE06's valence-band top lies 0.29 eV below r²SCAN's, and its conduction-band bottom 0.08 eV above r²SCAN's, whose gap is 1.94 eV with the supercell's settings. Unless it is said below, a deep level stays put while those edges move, so its depth changes by that edge's shift.", "With r²SCAN, VASP also relaxed the states that are stable or nearly so in a larger supercell, of 96 atoms whose images lie 13.4 Å apart, and corrected them likewise. That changed their energies by −0.02 eV at +2, −0.06 eV at +1 and −0.10 eV at 0. The results include those changes, while the structures and the relaxation that follows a capture are the first cell's. Any other charge takes the change of the nearest one that was repeated. Counting from the valence-band top, the first cell alone gave (+2/0) at 1.45 eV.", "The level (+2/0) takes more than one electron at once, but there the charge +1 lies 0.05 eV higher, so near that a negative U isn't shown.", "At a charge of +2, it has 4 P at 2.40 Å and 6 Al at 2.81 to 2.84 Å. At a charge of 0, it has 4 P at 2.23 to 2.56 Å and 1 Ga at 2.44 Å, and one Ga atom has moved 2.0 Å away from it.", "At a charge of 0 the defect can capture a hole from the valence-band top, which frees 1.36 eV. The atoms then rearrange, by 37.2 amu^½ Å in mass-weighted distance, and give 0.61 eV to phonons, so the emission peaks at 0.75 eV. An atom moves by 1.5 Å or more, even to the nearest copy of the final structure. Any error in HSE06's gap passes into these energies. So this capture's relaxation probably includes a step from one well to another, which one pair of parabolas doesn't describe, and no phonon energy, Huang–Rhys factor, barrier or width is given. This capture is at the level (+1/0), 1.36 eV above the valence-band top and 0.95 eV below the conduction-band bottom. That isn't among the levels above, since the state at a charge of +1 misses being stable by 0.05 eV where it comes nearest. In that state, with one unpaired electron, it has 4 P at 2.42 Å and 6 Al at 2.80 to 2.83 Å. In our tests of an earlier version of this method in GaN, emission peaks were 0.15 to 0.9 eV too low, or 4 to 26% of its gap. The guest has a host atom's site at a charge of 0 but not at +1, so the zero-phonon line and any relaxation energy include that rearrangement, which a capture may not bring about.", "With the Fermi level less than 0.13 eV above the valence-band top its energy is below zero, so it would form until it had pushed the Fermi level back.", "The chemical potentials rest on energies at 0 K in r²SCAN, by our DFT code, of the elements, the host and any competing phases, each relaxed within its symmetry and searched for lower magnetic states in small cells. Those phases were picked from lists of known and predicted crystals by earlier calculations and learned potentials' estimates, so one may have been missed. Unmeasured cells that seem to be only the host with a little of the guest weren't counted."], "on HSE06": ["Our DFT code then relaxed the perfect cell and three of the defect's structures in HSE06, on the same lattice. The perfect cell's atoms hardly moved. The valence-band top and the gap of 2.31 eV are HSE06's by our DFT code for the crystal's own cell, whose atoms were relaxed likewise, but on a k-mesh and with its symmetry kept. That hardly changed the gap.", "At each structure's end our DFT code searched for a lower electronic state, with the net spin free. The atoms were held in that search, so it can miss a state that is lower only once they have moved. For the states that count it found none more than 0.03 eV lower.", "With r²SCAN, VASP also relaxed the states that are stable or nearly so in a larger supercell, of 96 atoms whose images lie 13.4 Å apart, and corrected them likewise. That changed their energies by −0.02 eV at +2, −0.06 eV at +1 and −0.10 eV at 0. HSE06 wasn't run in that cell, and its energies at those charges are given the same changes. Any other charge takes the change of the nearest one that was repeated.", "As the Fermi level rises through the gap, the defect's charge goes from +2 to 0. (+2/0) lies 1.42 eV above the valence-band top and 0.89 eV below the conduction-band bottom. It takes more than one electron at once, but there the charge +1 lies 0.10 eV higher, so near that a negative U isn't shown. No negative state was found to be stable in the gap.", "Counting from the valence-band top, the study from r²SCAN's energies, in the same gap, has (+2/0) at 1.41 eV.", "At a charge of +2, it has 4 P at 2.39 Å and 6 Al at 2.84 Å. At a charge of 0, it has 4 P at 2.25 to 2.57 Å and 1 Ga at 2.45 Å, and one Ga atom has moved 2.0 Å away from it.", "The defect's own relaxation in HSE06 gained 0.00 eV at +2, 0.00 eV at +1 and 0.02 eV at 0.", "The following capture's numbers are only for information, and aren't settled, since one of its two states isn't counted as stable. At a charge of 0 the defect can capture a hole from the valence-band top, which frees 1.32 eV. The atoms then rearrange, by 37.0 amu^½ Å in mass-weighted distance, and give 0.58 eV to phonons, so the emission peaks at 0.75 eV. An atom moves by 1.5 Å or more, even to the nearest copy of the final structure. Any error in HSE06's gap passes into these energies. So this capture's relaxation probably includes a step from one well to another, which one pair of parabolas doesn't describe, and no phonon energy, Huang–Rhys factor, barrier or width is given. This capture is at the level (+1/0), 1.32 eV above the valence-band top and 0.98 eV below the conduction-band bottom. That isn't among the levels above, since the state at a charge of +1 misses being stable by 0.10 eV where it comes nearest. In that state, with one unpaired electron and 38% of the atoms' spin on one Zn and four Ga, it has 4 P at 2.42 Å and 6 Al at 2.80 to 2.83 Å. The guest has a host atom's site at a charge of 0 but not at +1, so the zero-phonon line and any relaxation energy include that rearrangement, which a capture may not bring about."], "on DD-RSH-CAM": ["Our DFT code then relaxed the perfect cell and three of the defect's structures in DD-RSH-CAM, on the same lattice. The perfect cell's atoms moved by up to 0.01 Å, which gained 0.01 eV, and the defect's structures were given the same moves beforehand. The valence-band top and the gap of 2.46 eV are DD-RSH-CAM's by our DFT code for the crystal's own cell, whose atoms were relaxed likewise, but on a k-mesh and with its symmetry kept. That widened the gap by 0.01 eV. DD-RSH-CAM's share of exact exchange falls from 100% at short range to 13% at long range, which is the inverse of the crystal's electronic permittivity, and is half way between at 0.4 Å.", "At each structure's end our DFT code searched for a lower electronic state, with the net spin free. The atoms were held in that search, so it can miss a state that is lower only once they have moved. For the states that count it found none more than 0.03 eV lower.", "With r²SCAN, VASP also relaxed the states that are stable or nearly so in a larger supercell, of 96 atoms whose images lie 13.4 Å apart, and corrected them likewise. That changed their energies by −0.02 eV at +2, −0.06 eV at +1 and −0.10 eV at 0. DD-RSH-CAM wasn't run in that cell, and its energies at those charges are given the same changes. Any other charge takes the change of the nearest one that was repeated.", "As the Fermi level rises through the gap, the defect's charge goes from +2 to 0. (+2/0) lies 1.57 eV above the valence-band top and 0.89 eV below the conduction-band bottom. It takes more than one electron at once, but there the charge +1 lies 0.09 eV higher, so near that a negative U isn't shown. No negative state was found to be stable in the gap.", "Counting from the valence-band top, the study from r²SCAN's energies, in HSE06's gap of 2.3 eV, has (+2/0) at 1.41 eV. That puts (+2/0) 0.90 eV below HSE06's conduction-band bottom.", "At a charge of +2, it has 4 P at 2.40 Å and 6 Al at 2.84 Å. At a charge of 0, it has 4 P at 2.26 to 2.59 Å and 1 Ga at 2.47 Å, and one Ga atom has moved 2.0 Å away from it.", "The defect's own relaxation in DD-RSH-CAM gained 0.01 eV at +2, 0.01 eV at +1 and 0.03 eV at 0.", "The following capture's numbers are only for information, and aren't settled, since one of its two states isn't counted as stable. At a charge of 0 the defect can capture a hole from the valence-band top, which frees 1.48 eV. Its luminescence isn't settled, since a carrier has a wide orbital, which in so small a cell gains too much by exchange with itself, so these numbers are only for information. The atoms then rearrange, by 36.9 amu^½ Å in mass-weighted distance, and give 0.56 eV to phonons, so the emission peaks at 0.92 eV. An atom moves by 1.5 Å or more, even to the nearest copy of the final structure. Any error in DD-RSH-CAM's gap passes into these energies. So this capture's relaxation probably includes a step from one well to another, which one pair of parabolas doesn't describe, and no phonon energy, Huang–Rhys factor, barrier or width is given. This capture is at the level (+1/0), 1.48 eV above the valence-band top and 0.98 eV below the conduction-band bottom. That isn't among the levels above, since the state at a charge of +1 misses being stable by 0.09 eV where it comes nearest. In that state, with one unpaired electron and 36% of the atoms' spin on one Zn and four Ga, it has 4 P at 2.43 Å and 6 Al at 2.81 to 2.84 Å. The guest has a host atom's site at a charge of 0 but not at +1, so the zero-phonon line and any relaxation energy include that rearrangement, which a capture may not bring about."]}, "run_times": ["HSE06 single point, with a search for lower states, in our DFT code, 2 runs (48 to 49 atoms): 61 to 163 s each on 8 vCPUs (AMD EPYC, Intel Xeon).", "HSE06 relaxation, with a search for lower states, in our DFT code, 5 runs (48 to 49 atoms): 26 to 205 s each on 8 vCPUs (AMD EPYC, Intel Xeon).", "HSE06 band edges of the host in our DFT code (8 atoms): 6 s on 16 vCPUs (AMD EPYC).", "HSE06 relaxation of the host's own cell in our DFT code (8 atoms): 13 s on 8 vCPUs (AMD EPYC).", "HSE06 band edges of the host in our DFT code (8 atoms): 11 s on 8 vCPUs (AMD EPYC).", "DD-RSH-CAM single point, with a search for lower states, in our DFT code, 2 runs (48 to 49 atoms): 70 to 99 s each on 8 vCPUs (AMD EPYC).", "DD-RSH-CAM relaxation, with a search for lower states, in our DFT code, 5 runs (48 to 49 atoms): 40 to 385 s each on 8 vCPUs (AMD EPYC, Intel Xeon).", "DD-RSH-CAM band edges of the host in our DFT code (8 atoms): 5 s on 16 vCPUs (AMD EPYC).", "DD-RSH-CAM relaxation of the host's own cell in our DFT code (8 atoms): 17 s on 8 vCPUs (AMD EPYC).", "DD-RSH-CAM band edges of the host in our DFT code (8 atoms): 25 s on 8 vCPUs (Intel Xeon).", "HSE06 single point of a reference in our DFT code (2 atoms): 15 s on 8 vCPUs (AMD EPYC).", "r²SCAN single point, with a search for lower states, in our DFT code, 3 runs (48 to 49 atoms): 26 to 107 s each on 8 vCPUs (AMD EPYC, Intel Xeon).", "r²SCAN single point of a reference in our DFT code (2 atoms): 3 s on 8 vCPUs (AMD EPYC).", "G₀W₀ of the host in our DFT code (8 atoms): 7 s on 16 vCPUs (AMD EPYC).", "G₀W₀ of a doped supercell in our DFT code, 2 runs (49 atoms): 33 to 97 s each on 16 vCPUs (AMD EPYC)."]}